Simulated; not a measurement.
{"formula": "KPb2CuF8", "space_group": "P-1", "property": "band gap", "method": {"name": "HSE06, without phonons or spin–orbit coupling, but for the values that name the coupling", "program": "dft", "known_error": "In our tests on 80 compounds of Cu or Ag, HSE06 missed the measured gap by 0.35 eV on average, and was usually too narrow."}, "notes": ["HSE06's band edges were sought on its k-mesh, at points where the ground state's bands lie at or near their edges, and where its own levels pointed to a narrower gap. So a place that symmetry doesn't fix is usually taken from those bands, and is only rough.", "The change that spin–orbit coupling makes to the gap is from HSE06 made self-consistent with it.", "In our tests on five halides of Tl or Pb, HSE06's gap with the coupling was 0.4 to 1.0 eV narrower than the measured one.", "Coordinates of k are in the reciprocal axes of the conventional cell."], "caution": "The crystal's structure or ground state is in some doubt; see the notes after the results.", "structure": {"cell": {"a": 4.276, "b": 6.017, "c": 7.921, "alpha": 86.84, "beta": 82.77, "gamma": 84.43}, "sites": [["K", "1a", 0, 0, 0], ["Pb", "2i", 0.4622, 0.5016, 0.2455], ["Cu", "1b", 0, 0, 0.5], ["F", "2i", 0.0465, 0.3326, 0.7566], ["F", "2i", 0.083, 0.1593, 0.3088], ["F", "2i", 0.3512, 0.821, 0.4524], ["F", "2i", 0.5129, 0.7213, 0.9997]], "relaxed_in": "r²SCAN", "starting_structure": "a calculated one from the Alexandria database"}, "values": {"band_gap_eV": 1.29, "gap_type": "indirect, but nearly direct", "valence_top_at": "zone-boundary point k = (0.5, 0, 0)", "conduction_bottom_at": "near k = (0.25, 0.02, 0.01)", "least_direct_gap_eV": 1.31, "least_direct_gap_at": "zone-boundary point k = (0.5, 0, 0)", "band_gap_with_spin_orbit_eV": 1.31, "least_direct_gap_with_spin_orbit_eV": 1.33}, "ground_state": {"method": "r²SCAN", "program": "dft", "energy_above_hull_meV_per_atom": 98, "band_gap_eV": 0.46, "band_gap_with_spin_orbit_eV": 0.47, "magnetic_order": "none"}, "notes_on_the_results": {"notes": ["The coupling changes the ground state's gap by at most a third, and on average narrows its direct gaps by under a third of the least one, so the bands are taken not to be inverted by it.", "The remaining notes are on the crystal's structure and ground state.", "The crystal's relaxation moved far from the starting structure."]}, "run_times": {"this_property": ["HSE06 single point with band energies, 3 runs (12 atoms): from 25 s (32 k-points, bands at 5 k-points) to 43 s (84 k-points, bands at 7 k-points) on 16 vCPUs (Intel Xeon), summing to 1.7 min.", "HSE06+SOC single point with band energies (12 atoms, 63 k-points, bands at 2 k-points): 6.6 min on 16 vCPUs (Intel Xeon).", "Together these used 2.2 vCPU-hours."]}}